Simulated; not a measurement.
{"formula": "Li2PaTaO6", "space_group": "P2_1/c", "property": "relaxed structure and formation energy", "method": {"name": "r²SCAN", "program": "dft", "known_error": "On compounds of Pa to Cm in our tests, with or without rVV10, it missed over 50 measured formation enthalpies by 0.07 to 0.08 eV per atom and 147 volumes by 2.2% on average. Its competing phases and elements may have used any of our builds. Put on one zero, their energies agreed within 0.13 meV per atom in nine of ten, but about one magnetic run in fifty ended in another state."}, "notes": ["A learned potential took the relaxation's first steps, and DFT finished it. No distortion of lower symmetry was looked for, except any that an order of spins or orbitals brings, so the crystal may be unstable against one.", "The values with spin–orbit coupling rest on a further run, with no atom moved. All the others leave it out. With Pa to Cm we haven't tested the coupling's effect on the formation energy against measurement, and it can differ much between functionals and between programs.", "The hull is built from a list of measured and predicted phases of these elements, in the same method. Most of those were relaxed by a learned potential and then loosely by DFT, which in a few left the potential's cell as it was.", "In our tests the cohesive energies of 22 transition metals missed by 0.4 eV per atom on average, and a compound carries its elements' errors in proportion.", "In our tests the cohesive energies of Th to Cm missed by up to 1 eV per atom.", "A label such as O1 counts that element's sites, in the structure's order.", "The formation energy is relative to bcc Li, tetragonal Pa, bcc Ta and O₂ molecules.", "Our list of phases has no other structure of this formula, so none was compared.", "Few compounds of Pa have been made, so a missing competing phase is likelier than usual.", "Protactinium has no stable isotope, so this crystal is radioactive.", "Where empty 5f levels set the gap, that in r²SCAN can be far narrower than a hybrid functional's, and we haven't tested it against measurement.", "With spin–orbit coupling a gap in r²SCAN is usually too narrow, so it needn't be nearer the real one than the gap without."], "structure": {"cell": {"a": 5.323, "b": 5.684, "c": 9.492, "beta": 124.06}, "sites": [["Li", "4e", 0.2436, 0.0276, 0.7462], ["Pa", "2a", 0, 0, 0], ["Ta", "2d", 0.5, 0, 0.5], ["O", "4e", 0.1337, 0.536, 0.7632], ["O", "4e", 0.2549, 0.1756, 0.564], ["O", "4e", 0.401, 0.699, 0.5655]], "relaxed_in": "r²SCAN", "before_relaxation": {"source": "a calculated one from the Alexandria database", "space_group": "P2_1/c", "cell": {"a": 5.39, "b": 5.753, "c": 9.605, "beta": 124.11}, "sites": [["Li", "4e", 0.2439, 0.0402, 0.7482], ["Pa", "2a", 0, 0, 0], ["Ta", "2d", 0.5, 0, 0.5], ["O", "4e", 0.1363, 0.5264, 0.7624], ["O", "4e", 0.258, 0.1796, 0.5632], ["O", "4e", 0.3917, 0.7013, 0.5614]]}}, "values": {"formation_energy_eV_per_atom": -3.118, "energy_above_hull_meV_per_atom": 66, "cohesive_energy_eV_per_atom": 6.57, "band_gap_eV": 3.58, "gap_is_direct": true, "least_direct_gap_eV": 3.58, "density_g_per_cm3": 7.28, "volume_Å3_per_atom": 11.9, "magnetic_order": "none", "formation_energy_with_spin_orbit_eV_per_atom": -3.128, "band_gap_with_spin_orbit_eV": 3.39, "least_direct_gap_with_spin_orbit_eV": 3.39, "dimensions_of_bonding": 3, "is_polar": false, "nearest_neighbours_Å": {"Li–O": 1.95, "Ta–O": 1.99, "Pa–O": 2.17}, "neighbours": {"Li": "3 O (1 at 1.95, 1 at 1.96 and 1 at 1.98 Å) [LiO₃, with angles of 96, 118 and 119°]", "Pa": "6 O (2 at 2.17, 2 at 2.18 and 2 at 2.19 Å) [PaO₆ octahedron]", "Ta": "6 O (4 at 1.99 and 2 at 2.00 Å) [TaO₆ octahedron]", "O1": "1 Li at 1.96 Å, 1 Ta at 2.00 Å and 1 Pa at 2.19 Å", "O2": "1 Li at 1.95 Å, 1 Ta at 1.99 Å and 1 Pa at 2.17 Å", "O3": "1 Li at 1.98 Å, 1 Ta at 1.99 Å and 1 Pa at 2.18 Å"}, "shortest_distances_of_other_pairs_Å": {"Li–Ta": 3.28, "Li–Pa": 3.31, "Li–Li": 3.87, "Pa–Ta": 3.89}, "lowest_mixture_of_other_formulas": [{"formula": "LiPa3O8", "space_group": "Pm-3m", "share_of_atoms": 0.4, "formation_energy_eV_per_atom": -3.697, "structure_is_from": "Alexandria"}, {"formula": "LiTaO3", "space_group": "R3c", "share_of_atoms": 0.333, "formation_energy_eV_per_atom": -2.946, "structure_is_from": "the Materials Project"}, {"formula": "Li3TaO4", "space_group": "C2/c", "share_of_atoms": 0.267, "formation_energy_eV_per_atom": -2.71, "structure_is_from": "the Materials Project"}], "energy_above_that_mixture_meV_per_atom": 66}, "notes_on_the_results": {"notes": ["Through its 3 O, Li shares corners with 3 Pa and 3 Ta. Through its 6 O, Pa shares corners with 6 Li and 6 Ta. Through its 6 O, Ta shares corners with 6 Li and 6 Pa.", "No moments survive from a start with parallel spins.", "The band gap is direct, at the zone-boundary point k = (0.5, 0, 0). Here k is in the reciprocal axes of the conventional cell."]}, "run_times": {"relaxation_and_ground_state": ["The learned potential PET-MAD, first guess at the structure, which DFT may not use (20 atoms): 11 s on 4 vCPUs (Intel Xeon).", "r²SCAN single point, 2 runs (20 atoms): 5 s (24 k-points) and 9 s (36 k-points, spin-polarised) on 4 vCPUs (AMD EPYC).", "r²SCAN single point (20 atoms, 168 k-points): 14 s on 16 vCPUs (Intel Xeon).", "r²SCAN relaxation (20 atoms, 36 k-points, 7 steps): 11 s on 16 vCPUs (Intel Xeon).", "r²SCAN single point with band energies (20 atoms, 36 k-points, bands at 99 k-points): 11 s on 16 vCPUs (Intel Xeon).", "r²SCAN single point with band energies, 2 runs (20 atoms, 36 k-points): 15 s (bands at 30 k-points) and 23 s (bands at 17 k-points) on 4 vCPUs (Intel Xeon).", "r²SCAN+SOC single point with band energies, 2 runs (20 atoms, 24 k-points): 19 s (with a search for the band edges over many further k-points) and 22 s (bands at 13 k-points) on 16 vCPUs.", "Together these used 25 vCPU-minutes."]}}